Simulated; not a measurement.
{"material": "amorphous Mg₀.₉Sr₀.₁O₀.₇₃N₀.₁₈ on GaN", "family": "amorphous insulators on GaN and silicon carbide", "design": {"channel": "GaN", "host": "Mg", "guest": "Sr", "share": 0.1, "nitrogen": 0.2}, "what": "one periodic stack of amorphous Mg₀.₉Sr₀.₁O₀.₇₃N₀.₁₈ and GaN(0001), with two interfaces", "formula": "Ga120Mg63Sr7H18N134O58", "method": "Quenched from the melt with the learned potential PET-MAD, and partly relaxed in r²SCAN with the channel's inner planes held. The barriers use this stack's line-up, HSE06 edges for the channel, and dielectric-dependent PBE0 edges for the vibrating glass. The channel is two mirrored halves, whose backs are capped with hydrogen and face each other across a gap.", "check_against_measurements": {"summary": "Barriers for holes were compared with 18 photoemission values from three groups, mostly of simple oxides on GaN. A change of insulator within one group's values was 0.63 eV off, against 1.03 eV for predicting no change, but among the metal oxides alone it was hardly better than predicting no change. Barriers for electrons failed the same check (1.6 eV off, no better than no change), and oxynitrides, the interface's own dipole and the other properties are unchecked.", "properties": {"barrier for holes": {"bar": "missed, with an error in a change of 0.63 eV, where 0.5 was allowed and predicting no change gives 1.03", "least_change_taken_as_resolved": "0.65 eV"}}, "failed": {"barrier for electrons": "an error in a change of 1.63 eV, against a bar of 0.50 and 1.60 for predicting no change"}}, "known_limit": "Against 12 measured cases on GaN and SiC, ten of this method's conduction edges were within about 0.8 eV, as often high as low. MgO's was about 3 eV too low, and that of an oxide of Al and Ti 1.5 eV too high. So a change in the barrier for electrons between insulators was no better than predicting none.", "caveats": ["By our own rule, a cell is partly crystallised if its cations' strongest Bragg peak is over half a perfect crystal's. Glassy ones have 0.15 to 0.4 of it, and some lie between.", "The hybrid's gaps of these glasses can miss those of real films by about 2 eV either way. Silica's is 9.9 eV against a measured 8.9 (Afanas'ev and Stesmans, 2000), and MgO's barriers on GaN are 2.3 eV for holes and 0.1 for electrons, against a measured 1.2 and 2.8 (Supardan and colleagues, 2019)."], "why_null": "On GaN, this method put the conduction edge about 3 eV too low for MgO, and 1.5 eV too high for an oxide of Al and Ti, so it gives no barrier for electrons for insulators like those.", "against_photoemission": "This very pair wasn't compared. In the check's MgO on GaN, the insulator's conduction edge over the channel's valence edge is 2.91 eV below one group's measured value, and the barrier for holes is 1.12 eV above one group's measured value. Nitrogen moves the valence edge, and this design may miss by another amount.", "quench_ps": 13.8, "partly_crystallised": false, "strongest_bragg_peak_of_the_cations": 0.198, "barriers_ev": {"electrons": null, "holes": -0.658}, "r2scan_gap_at_one_k_point_ev": 0.887, "largest_force_left_ev_angstrom": 0.151, "structure_from_learned_potential": {"lattice_angstrom": [[9.567, 5.524, 0.0], [-9.567, 5.524, 0.0], [0.0, 0.0, 48.202]], "sites_fractional": [["Ga", 0.9992, 0.5034, 0.5808], ["Ga", 0.1668, 0.8295, 0.5854], ["Ga", 0.006, 0.9987, 0.5741], ["Ga", 0.154, 0.3212, 0.5814], ["Ga", 0.3302, 0.6664, 0.5825], ["Ga", 0.3389, 0.1636, 0.5866], ["Ga", 0.4848, 0.4914, 0.5856], ["Ga", 0.6662, 0.84, 0.5847], ["Ga", 0.4929, 0.9956, 0.5826], ["Ga", 0.6651, 0.3333, 0.5844], ["Ga", 0.8298, 0.6647, 0.5816], ["Ga", 0.8327, 0.1701, 0.5728], ["N", 0.1653, 0.6657, 0.568], ["N", 0.3301, 0.9977, 0.569], ["N", 0.1725, 0.1656, 0.5682], ["N", 0.3214, 0.4924, 0.5697], ["N", 0.5006, 0.8335, 0.5689], ["N", 0.5002, 0.3332, 0.5701], ["N", 0.6608, 0.6671, 0.5707], ["N", 0.837, 0.0026, 0.5687], ["N", 0.6629, 0.1659, 0.5693], ["N", 0.8289, 0.4978, 0.5689], ["N", 0.9975, 0.8286, 0.5683], ["N", 0.9982, 0.3362, 0.5668], ["Ga", 0.1675, 0.6676, 0.5283], ["Ga", 0.3319, 0.9999, 0.5291], ["Ga", 0.1709, 0.1689, 0.5275], ["Ga", 0.3332, 0.5001, 0.5289], ["Ga", 0.4997, 0.8332, 0.5286], ["Ga", 0.4995, 0.3335, 0.5296], ["Ga", 0.6647, 0.6658, 0.5296], ["Ga", 0.8318, 0.9975, 0.5265], ["Ga", 0.6625, 0.1668, 0.5275], ["Ga", 0.832, 0.4991, 0.5283], ["Ga", 0.0004, 0.8299, 0.5274], ["Ga", 0.0028, 0.3366, 0.5264], ["N", 0.0, 0.5, 0.5149], ["N", 0.1667, 0.8333, 0.5149], ["N", 0.0, 0.0, 0.5149], ["N", 0.1667, 0.3333, 0.5149], ["N", 0.3333, 0.6667, 0.5149], ["N", 0.3333, 0.1667, 0.5149], ["N", 0.5, 0.5, 0.5149], ["N", 0.6667, 0.8333, 0.5149], ["N", 0.5, 0.0, 0.5149], ["N", 0.6667, 0.3333, 0.5149], ["N", 0.8333, 0.6667, 0.5149], ["N", 0.8333, 0.1667, 0.5149], ["Ga", 0.0, 0.5, 0.4743], ["Ga", 0.1667, 0.8333, 0.4743], ["Ga", 0.0, 0.0, 0.4743], ["Ga", 0.1667, 0.3333, 0.4743], ["Ga", 0.3333, 0.6667, 0.4743], ["Ga", 0.3333, 0.1667, 0.4743], ["Ga", 0.5, 0.5, 0.4743], ["Ga", 0.6667, 0.8333, 0.4743], ["Ga", 0.5, 0.0, 0.4743], ["Ga", 0.6667, 0.3333, 0.4743], ["Ga", 0.8333, 0.6667, 0.4743], ["Ga", 0.8333, 0.1667, 0.4743], ["N", 0.1667, 0.6667, 0.461], ["N", 0.3333, 1.0, 0.461], ["N", 0.1667, 0.1667, 0.461], ["N", 0.3333, 0.5, 0.461], ["N", 0.5, 0.8333, 0.461], ["N", 0.5, 0.3333, 0.461], ["N", 0.6667, 0.6667, 0.461], ["N", 0.8333, 1.0, 0.461], ["N", 0.6667, 0.1667, 0.461], ["N", 0.8333, 0.5, 0.461], ["N", 0.0, 0.8333, 0.461], ["N", 1.0, 0.3333, 0.461], ["Ga", 0.1667, 0.6667, 0.4204], ["Ga", 0.3333, 1.0, 0.4204], ["Ga", 0.1667, 0.1667, 0.4204], ["Ga", 0.3333, 0.5, 0.4204], ["Ga", 0.5, 0.8333, 0.4204], ["Ga", 0.5, 0.3333, 0.4204], ["Ga", 0.6667, 0.6667, 0.4204], ["Ga", 0.8333, 1.0, 0.4204], ["Ga", 0.6667, 0.1667, 0.4204], ["Ga", 0.8333, 0.5, 0.4204], ["Ga", 0.0, 0.8333, 0.4204], ["Ga", 1.0, 0.3333, 0.4204], ["N", 0.0, 0.5, 0.4072], ["N", 0.1667, 0.8333, 0.4072], ["N", 0.0, 0.0, 0.4072], ["N", 0.1667, 0.3333, 0.4072], ["N", 0.3333, 0.6667, 0.4072], ["N", 0.3333, 0.1667, 0.4072], ["N", 0.5, 0.5, 0.4072], ["N", 0.6667, 0.8333, 0.4072], ["N", 0.5, 0.0, 0.4072], ["N", 0.6667, 0.3333, 0.4072], ["N", 0.8333, 0.6667, 0.4072], ["N", 0.8333, 0.1667, 0.4072], ["Ga", 0.0, 0.5, 0.3666], ["Ga", 0.1667, 0.8333, 0.3666], ["Ga", 0.0, 0.0, 0.3666], ["Ga", 0.1667, 0.3333, 0.3666], ["Ga", 0.3333, 0.6667, 0.3666], ["Ga", 0.3333, 0.1667, 0.3666], ["Ga", 0.5, 0.5, 0.3666], ["Ga", 0.6667, 0.8333, 0.3666], ["Ga", 0.5, 0.0, 0.3666], ["Ga", 0.6667, 0.3333, 0.3666], ["Ga", 0.8333, 0.6667, 0.3666], ["Ga", 0.8333, 0.1667, 0.3666], ["N", 0.1667, 0.6667, 0.3533], ["N", 0.3333, 1.0, 0.3533], ["N", 0.1667, 0.1667, 0.3533], ["N", 0.3333, 0.5, 0.3533], ["N", 0.5, 0.8333, 0.3533], ["N", 0.5, 0.3333, 0.3533], ["N", 0.6667, 0.6667, 0.3533], ["N", 0.8333, 1.0, 0.3533], ["N", 0.6667, 0.1667, 0.3533], ["N", 0.8333, 0.5, 0.3533], ["N", 0.0, 0.8333, 0.3533], ["N", 1.0, 0.3333, 0.3533], ["H", 0.3333, 1.0, 0.3321], ["H", 0.1667, 0.1667, 0.3321], ["H", 0.3333, 0.5, 0.3321], ["H", 0.5, 0.8333, 0.3321], ["H", 0.6667, 0.6667, 0.3321], ["H", 0.6667, 0.1667, 0.3321], ["H", 0.8333, 0.5, 0.3321], ["H", 0.0, 0.8333, 0.3321], ["H", 1.0, 0.3333, 0.3321], ["Ga", 0.0047, 0.5042, 0.9995], ["Ga", 0.1695, 0.8315, 0.9972], ["Ga", 0.0011, 0.9982, 0.0021], ["Ga", 0.1738, 0.3385, 1.0], ["Ga", 0.3385, 0.6714, 0.9999], ["Ga", 0.3348, 0.1657, 0.0084], ["Ga", 0.5032, 0.5051, 0.0076], ["Ga", 0.6709, 0.8389, 0.9945], ["Ga", 0.5039, 0.0063, 0.9999], ["Ga", 0.6719, 0.3372, 0.9988], ["Ga", 0.8345, 0.6676, 0.9982], ["Ga", 0.8394, 0.1741, 0.001], ["N", 0.1713, 0.6688, 0.0136], ["N", 0.3351, 0.9999, 0.014], ["N", 0.1693, 0.1693, 0.0141], ["N", 0.3365, 0.5034, 0.0143], ["N", 0.5068, 0.8394, 0.0124], ["N", 0.5024, 0.3359, 0.0134], ["N", 0.6699, 0.6726, 0.0124], ["N", 0.8344, 0.002, 0.0129], ["N", 0.6701, 0.1715, 0.0136], ["N", 0.8356, 0.5033, 0.0128], ["N", 0.0015, 0.8312, 0.0133], ["N", 0.008, 0.3382, 0.0137], ["Ga", 0.167, 0.6669, 0.0535], ["Ga", 0.333, 0.9964, 0.0547], ["Ga", 0.1647, 0.1669, 0.0551], ["Ga", 0.3317, 0.5008, 0.0549], ["Ga", 0.5018, 0.8341, 0.0529], ["Ga", 0.5026, 0.334, 0.0556], ["Ga", 0.6705, 0.6712, 0.0539], ["Ga", 0.8321, 0.9997, 0.0533], ["Ga", 0.6671, 0.1669, 0.0538], ["Ga", 0.8345, 0.5011, 0.0533], ["Ga", 0.0007, 0.8322, 0.0534], ["Ga", 0.0005, 0.3344, 0.0539], ["N", 0.0, 0.5, 0.0672], ["N", 0.1667, 0.8333, 0.0672], ["N", 0.0, 0.0, 0.0672], ["N", 0.1667, 0.3333, 0.0672], ["N", 0.3333, 0.6667, 0.0672], ["N", 0.3333, 0.1667, 0.0672], ["N", 0.5, 0.5, 0.0672], ["N", 0.6667, 0.8333, 0.0672], ["N", 0.5, 0.0, 0.0672], ["N", 0.6667, 0.3333, 0.0672], ["N", 0.8333, 0.6667, 0.0672], ["N", 0.8333, 0.1667, 0.0672], ["Ga", 0.0, 0.5, 0.1078], ["Ga", 0.1667, 0.8333, 0.1078], ["Ga", 0.0, 0.0, 0.1078], ["Ga", 0.1667, 0.3333, 0.1078], ["Ga", 0.3333, 0.6667, 0.1078], ["Ga", 0.3333, 0.1667, 0.1078], ["Ga", 0.5, 0.5, 0.1078], ["Ga", 0.6667, 0.8333, 0.1078], ["Ga", 0.5, 0.0, 0.1078], ["Ga", 0.6667, 0.3333, 0.1078], ["Ga", 0.8333, 0.6667, 0.1078], ["Ga", 0.8333, 0.1667, 0.1078], ["N", 0.1667, 0.6667, 0.121], ["N", 0.3333, 1.0, 0.121], ["N", 0.1667, 0.1667, 0.121], ["N", 0.3333, 0.5, 0.121], ["N", 0.5, 0.8333, 0.121], ["N", 0.5, 0.3333, 0.121], ["N", 0.6667, 0.6667, 0.121], ["N", 0.8333, 1.0, 0.121], ["N", 0.6667, 0.1667, 0.121], ["N", 0.8333, 0.5, 0.121], ["N", 0.0, 0.8333, 0.121], ["N", 1.0, 0.3333, 0.121], ["Ga", 0.1667, 0.6667, 0.1616], ["Ga", 0.3333, 1.0, 0.1616], ["Ga", 0.1667, 0.1667, 0.1616], ["Ga", 0.3333, 0.5, 0.1616], ["Ga", 0.5, 0.8333, 0.1616], ["Ga", 0.5, 0.3333, 0.1616], ["Ga", 0.6667, 0.6667, 0.1616], ["Ga", 0.8333, 1.0, 0.1616], ["Ga", 0.6667, 0.1667, 0.1616], ["Ga", 0.8333, 0.5, 0.1616], ["Ga", 0.0, 0.8333, 0.1616], ["Ga", 1.0, 0.3333, 0.1616], ["N", 0.0, 0.5, 0.1749], ["N", 0.1667, 0.8333, 0.1749], ["N", 0.0, 0.0, 0.1749], ["N", 0.1667, 0.3333, 0.1749], ["N", 0.3333, 0.6667, 0.1749], ["N", 0.3333, 0.1667, 0.1749], ["N", 0.5, 0.5, 0.1749], ["N", 0.6667, 0.8333, 0.1749], ["N", 0.5, 0.0, 0.1749], ["N", 0.6667, 0.3333, 0.1749], ["N", 0.8333, 0.6667, 0.1749], ["N", 0.8333, 0.1667, 0.1749], ["Ga", 0.0, 0.5, 0.2155], ["Ga", 0.1667, 0.8333, 0.2155], ["Ga", 0.0, 0.0, 0.2155], ["Ga", 0.1667, 0.3333, 0.2155], ["Ga", 0.3333, 0.6667, 0.2155], ["Ga", 0.3333, 0.1667, 0.2155], ["Ga", 0.5, 0.5, 0.2155], ["Ga", 0.6667, 0.8333, 0.2155], ["Ga", 0.5, 0.0, 0.2155], ["Ga", 0.6667, 0.3333, 0.2155], ["Ga", 0.8333, 0.6667, 0.2155], ["Ga", 0.8333, 0.1667, 0.2155], ["N", 0.1667, 0.6667, 0.2288], ["N", 0.3333, 1.0, 0.2288], ["N", 0.1667, 0.1667, 0.2288], ["N", 0.3333, 0.5, 0.2288], ["N", 0.5, 0.8333, 0.2288], ["N", 0.5, 0.3333, 0.2288], ["N", 0.6667, 0.6667, 0.2288], ["N", 0.8333, 1.0, 0.2288], ["N", 0.6667, 0.1667, 0.2288], ["N", 0.8333, 0.5, 0.2288], ["N", 0.0, 0.8333, 0.2288], ["N", 1.0, 0.3333, 0.2288], ["H", 0.3333, 1.0, 0.25], ["H", 0.1667, 0.1667, 0.25], ["H", 0.3333, 0.5, 0.25], ["H", 0.5, 0.8333, 0.25], ["H", 0.6667, 0.6667, 0.25], ["H", 0.6667, 0.1667, 0.25], ["H", 0.8333, 0.5, 0.25], ["H", 0.0, 0.8333, 0.25], ["H", 1.0, 0.3333, 0.25], ["Mg", 0.9631, 0.6431, 0.7618], ["Mg", 0.7802, 0.619, 0.6925], ["O", 0.1376, 0.1246, 0.8654], ["O", 0.2462, 0.0987, 0.9195], ["Mg", 0.1586, 0.1684, 0.9449], ["O", 0.0122, 0.0062, 0.964], ["Mg", 0.1944, 0.6684, 0.944], ["N", 0.4087, 0.2473, 0.7273], ["N", 0.9785, 0.1009, 0.8075], ["Mg", 0.7527, 0.145, 0.696], ["O", 0.3552, 0.6694, 0.9624], ["Mg", 0.4492, 0.6715, 0.7711], ["O", 0.7253, 0.2825, 0.7143], ["O", 0.1653, 0.4771, 0.6589], ["O", 0.8136, 0.2111, 0.7719], ["N", 0.4789, 0.5006, 0.6244], ["Mg", 0.3802, 0.1332, 0.7636], ["O", 0.869, 0.8065, 0.8495], ["O", 0.9336, 0.826, 0.9107], ["Mg", 0.9195, 0.4882, 0.8425], ["O", 0.542, 0.7333, 0.8401], ["Mg", 0.5118, 0.4094, 0.7886], ["O", 0.5953, 0.2871, 0.7796], ["Sr", 0.3838, 0.5401, 0.921], ["Mg", 0.0053, 0.3428, 0.6385], ["Mg", 0.9921, 0.7991, 0.6421], ["Mg", 0.1016, 0.5383, 0.8821], ["Mg", 0.0847, 0.7694, 0.7009], ["N", 0.3434, 0.1681, 0.6251], ["Mg", 0.4974, 0.8507, 0.9472], ["N", 0.6792, 0.8525, 0.9551], ["O", 0.004, 0.9849, 0.6465], ["Mg", 0.9167, 0.7079, 0.8767], ["Mg", 0.8834, 0.1849, 0.8928], ["O", 0.213, 0.9494, 0.7788], ["Mg", 0.9566, 0.0096, 0.8447], ["O", 0.023, 0.3816, 0.7162], ["Mg", 0.5127, 0.3491, 0.6394], ["O", 0.0037, 0.1585, 0.9202], ["Mg", 0.8042, 0.0392, 0.785], ["O", 0.9851, 0.4821, 0.6186], ["Mg", 0.143, 0.3573, 0.69], ["O", 0.6245, 0.6465, 0.8973], ["Sr", 0.8289, 0.4934, 0.9324], ["O", 0.2005, 0.3407, 0.9622], ["O", 0.9661, 0.8695, 0.7011], ["Mg", 0.2691, 0.302, 0.7455], ["Mg", 0.1462, 0.6401, 0.6403], ["O", 0.6665, 0.6936, 0.7087], ["O", 0.729, 0.2093, 0.9083], ["Mg", 0.6523, 0.1469, 0.6425], ["Mg", 0.7002, 0.804, 0.8681], ["Mg", 0.4191, 0.5289, 0.8409], ["O", 0.6606, 0.3324, 0.9616], ["Mg", 0.6156, 0.3747, 0.7184], ["Mg", 0.2917, 0.836, 0.7585], ["O", 0.1213, 0.6834, 0.7358], ["Mg", 0.8603, 0.1917, 0.8383], ["Mg", 0.4043, 0.0812, 0.7098], ["Mg", 0.0468, 0.0227, 0.8992], ["O", 0.3173, 0.2555, 0.7846], ["Mg", 0.7222, 0.6677, 0.7453], ["O", 0.824, 0.6581, 0.6207], ["Mg", 0.1672, 0.2832, 0.7989], ["O", 0.4127, 0.7255, 0.7336], ["O", 0.4572, 0.7245, 0.6725], ["O", 0.0663, 0.1342, 0.7468], ["O", 0.8001, 0.5503, 0.7316], ["Mg", 0.3275, 0.975, 0.9356], ["Sr", 0.535, 0.9729, 0.8783], ["O", 0.5111, 0.2535, 0.8749], ["O", 0.7847, 0.5035, 0.8789], ["Mg", 0.1592, 0.321, 0.8599], ["Sr", 0.7274, 0.7193, 0.8088], ["O", 0.317, 0.7182, 0.7912], ["Mg", 0.6597, 0.6719, 0.6266], ["O", 0.6188, 0.8708, 0.7822], ["O", 0.2322, 0.4388, 0.825], ["Sr", 0.4869, 0.1907, 0.8266], ["O", 0.3352, 0.686, 0.6203], ["O", 0.4979, 0.0031, 0.6208], ["N", 0.9425, 0.6085, 0.6738], ["Sr", 0.7443, 0.8864, 0.6788], ["Mg", 0.6496, 0.1887, 0.7509], ["Mg", 0.9861, 0.2648, 0.7496], ["Mg", 0.3831, 0.3357, 0.6936], ["O", 0.5024, 0.0214, 0.9616], ["O", 0.8884, 0.8233, 0.7642], ["Mg", 0.791, 0.3533, 0.7945], ["O", 0.0146, 0.5025, 0.9617], ["O", 0.3569, 0.4089, 0.8771], ["O", 0.8277, 0.676, 0.96], ["N", 0.9889, 0.3508, 0.8648], ["N", 0.1549, 0.8128, 0.6229], ["O", 0.1714, 0.416, 0.7669], ["O", 0.1985, 0.2241, 0.6764], ["Mg", 0.1768, 0.1749, 0.6371], ["Mg", 0.3248, 0.2136, 0.8849], ["Mg", 0.1993, 0.5457, 0.7338], ["O", 0.7438, 0.285, 0.834], ["O", 0.0621, 0.6669, 0.863], ["Mg", 0.1276, 0.023, 0.6829], ["O", 0.6754, 0.3271, 0.6242], ["Mg", 0.488, 0.8415, 0.8152], ["O", 0.062, 0.2334, 0.6152], ["Mg", 0.8607, 0.0336, 0.9485], ["Mg", 0.1523, 0.5269, 0.7982], ["N", 0.6948, 0.8691, 0.6239], ["Mg", 0.9069, 0.4653, 0.7077], ["Mg", 0.5066, 0.8471, 0.6382], ["O", 0.5626, 0.5824, 0.7701], ["O", 0.5824, 0.4273, 0.6792], ["N", 0.9697, 0.549, 0.7993], ["Mg", 0.5854, 0.9148, 0.743], ["Mg", 0.3164, 0.9822, 0.64], ["Mg", 0.4704, 0.6322, 0.7064], ["N", 0.4685, 0.0082, 0.742], ["Mg", 0.9206, 0.9565, 0.7314], ["Mg", 0.3564, 0.5591, 0.6451], ["Mg", 0.7097, 0.3037, 0.8759], ["Mg", 0.8857, 0.0508, 0.6298], ["Mg", 0.5882, 0.4709, 0.8718], ["O", 0.8512, 0.1934, 0.9627], ["O", 0.5556, 0.4718, 0.8287], ["Sr", 0.1765, 0.809, 0.8225], ["Mg", 0.6759, 0.1778, 0.947], ["O", 0.5814, 0.0134, 0.675], ["O", 0.3845, 0.8497, 0.9158], ["O", 0.7729, 0.0115, 0.7224], ["O", 0.1566, 0.5155, 0.9174], ["N", 0.1747, 0.8304, 0.9591], ["Mg", 0.8399, 0.5032, 0.6385], ["N", 0.7902, 0.0197, 0.8661], ["O", 0.4255, 0.9536, 0.8345], ["O", 0.3112, 0.4493, 0.7136], ["Mg", 0.7398, 0.7408, 0.9302], ["Mg", 0.0434, 0.3549, 0.944], ["Mg", 0.0101, 0.8395, 0.9482], ["O", 0.8436, 0.1779, 0.6549], ["Mg", 0.4101, 0.8594, 0.6933], ["Mg", 0.0668, 0.0073, 0.7786], ["N", 0.2664, 0.933, 0.6836]]}, "structure_after_r2scan": {"lattice_angstrom": [[9.567, 5.524, 0.0], [-9.567, 5.524, 0.0], [0.0, 0.0, 48.202]], "sites_fractional": [["Ga", 0.9965, 0.5012, 0.5809], ["Ga", 0.1647, 0.827, 0.5855], ["Ga", 0.0031, 0.9975, 0.575], ["Ga", 0.1517, 0.318, 0.5813], ["Ga", 0.3275, 0.6633, 0.5825], ["Ga", 0.3354, 0.1609, 0.5863], ["Ga", 0.4838, 0.4899, 0.585], ["Ga", 0.6631, 0.8363, 0.5846], ["Ga", 0.4907, 0.9933, 0.5828], ["Ga", 0.6627, 0.3307, 0.5845], ["Ga", 0.828, 0.6623, 0.5817], ["Ga", 0.832, 0.168, 0.5739], ["N", 0.1631, 0.6631, 0.568], ["N", 0.3286, 0.9954, 0.5689], ["N", 0.1697, 0.1634, 0.5679], ["N", 0.319, 0.4901, 0.5695], ["N", 0.4976, 0.831, 0.5689], ["N", 0.4985, 0.3305, 0.5699], ["N", 0.6599, 0.6652, 0.5702], ["N", 0.8338, 0.9998, 0.5684], ["N", 0.6618, 0.1636, 0.5695], ["N", 0.8268, 0.4955, 0.5688], ["N", 0.9956, 0.8276, 0.5686], ["N", 0.9966, 0.3346, 0.5669], ["Ga", 0.1673, 0.6673, 0.5285], ["Ga", 0.3319, 0.9996, 0.5292], ["Ga", 0.1703, 0.1683, 0.5276], ["Ga", 0.3325, 0.4997, 0.529], ["Ga", 0.4993, 0.833, 0.5288], ["Ga", 0.4995, 0.3332, 0.5296], ["Ga", 0.6648, 0.6658, 0.5296], ["Ga", 0.8317, 0.9975, 0.5269], ["Ga", 0.6627, 0.1665, 0.5279], ["Ga", 0.8318, 0.4989, 0.5285], ["Ga", 0.0002, 0.8302, 0.5279], ["Ga", 0.0023, 0.3363, 0.5268], ["N", 0.0, 0.5, 0.5149], ["N", 0.1667, 0.8333, 0.5149], ["N", 0.0, 0.0, 0.5149], ["N", 0.1667, 0.3333, 0.5149], ["N", 0.3333, 0.6667, 0.5149], ["N", 0.3333, 0.1667, 0.5149], ["N", 0.5, 0.5, 0.5149], ["N", 0.6667, 0.8333, 0.5149], ["N", 0.5, 0.0, 0.5149], ["N", 0.6667, 0.3333, 0.5149], ["N", 0.8333, 0.6667, 0.5149], ["N", 0.8333, 0.1667, 0.5149], ["Ga", 0.0, 0.5, 0.4743], ["Ga", 0.1667, 0.8333, 0.4743], ["Ga", 0.0, 0.0, 0.4743], ["Ga", 0.1667, 0.3333, 0.4743], ["Ga", 0.3333, 0.6667, 0.4743], ["Ga", 0.3333, 0.1667, 0.4743], ["Ga", 0.5, 0.5, 0.4743], ["Ga", 0.6667, 0.8333, 0.4743], ["Ga", 0.5, 0.0, 0.4743], ["Ga", 0.6667, 0.3333, 0.4743], ["Ga", 0.8333, 0.6667, 0.4743], ["Ga", 0.8333, 0.1667, 0.4743], ["N", 0.1667, 0.6667, 0.461], ["N", 0.3333, 1.0, 0.461], ["N", 0.1667, 0.1667, 0.461], ["N", 0.3333, 0.5, 0.461], ["N", 0.5, 0.8333, 0.461], ["N", 0.5, 0.3333, 0.461], ["N", 0.6667, 0.6667, 0.461], ["N", 0.8333, 1.0, 0.461], ["N", 0.6667, 0.1667, 0.461], ["N", 0.8333, 0.5, 0.461], ["N", 0.0, 0.8333, 0.461], ["N", 1.0, 0.3333, 0.461], ["Ga", 0.1667, 0.6667, 0.4204], ["Ga", 0.3333, 1.0, 0.4204], ["Ga", 0.1667, 0.1667, 0.4204], ["Ga", 0.3333, 0.5, 0.4204], ["Ga", 0.5, 0.8333, 0.4204], ["Ga", 0.5, 0.3333, 0.4204], ["Ga", 0.6667, 0.6667, 0.4204], ["Ga", 0.8333, 1.0, 0.4204], ["Ga", 0.6667, 0.1667, 0.4204], ["Ga", 0.8333, 0.5, 0.4204], ["Ga", 0.0, 0.8333, 0.4204], ["Ga", 1.0, 0.3333, 0.4204], ["N", 0.0, 0.5, 0.4072], ["N", 0.1667, 0.8333, 0.4072], ["N", 0.0, 0.0, 0.4072], ["N", 0.1667, 0.3333, 0.4072], ["N", 0.3333, 0.6667, 0.4072], ["N", 0.3333, 0.1667, 0.4072], ["N", 0.5, 0.5, 0.4072], ["N", 0.6667, 0.8333, 0.4072], ["N", 0.5, 0.0, 0.4072], ["N", 0.6667, 0.3333, 0.4072], ["N", 0.8333, 0.6667, 0.4072], ["N", 0.8333, 0.1667, 0.4072], ["Ga", 0.0, 0.5, 0.3666], ["Ga", 0.1667, 0.8333, 0.3666], ["Ga", 0.0, 0.0, 0.3666], ["Ga", 0.1667, 0.3333, 0.3666], ["Ga", 0.3333, 0.6667, 0.3666], ["Ga", 0.3333, 0.1667, 0.3666], ["Ga", 0.5, 0.5, 0.3666], ["Ga", 0.6667, 0.8333, 0.3666], ["Ga", 0.5, 0.0, 0.3666], ["Ga", 0.6667, 0.3333, 0.3666], ["Ga", 0.8333, 0.6667, 0.3666], ["Ga", 0.8333, 0.1667, 0.3666], ["N", 0.1667, 0.6667, 0.3533], ["N", 0.3333, 1.0, 0.3533], ["N", 0.1667, 0.1667, 0.3533], ["N", 0.3333, 0.5, 0.3533], ["N", 0.5, 0.8333, 0.3533], ["N", 0.5, 0.3333, 0.3533], ["N", 0.6667, 0.6667, 0.3533], ["N", 0.8333, 1.0, 0.3533], ["N", 0.6667, 0.1667, 0.3533], ["N", 0.8333, 0.5, 0.3533], ["N", 0.0, 0.8333, 0.3533], ["N", 1.0, 0.3333, 0.3533], ["H", 0.3333, 1.0, 0.3321], ["H", 0.1667, 0.1667, 0.3321], ["H", 0.3333, 0.5, 0.3321], ["H", 0.5, 0.8333, 0.3321], ["H", 0.6667, 0.6667, 0.3321], ["H", 0.6667, 0.1667, 0.3321], ["H", 0.8333, 0.5, 0.3321], ["H", 0.0, 0.8333, 0.3321], ["H", 1.0, 0.3333, 0.3321], ["Ga", 0.0047, 0.5036, 0.9991], ["Ga", 0.1688, 0.8304, 0.9968], ["Ga", 0.0008, 0.9978, 0.0018], ["Ga", 0.1734, 0.3382, 0.9997], ["Ga", 0.338, 0.6707, 0.9997], ["Ga", 0.3348, 0.1659, 0.0078], ["Ga", 0.5028, 0.5051, 0.0071], ["Ga", 0.6706, 0.8386, 0.9943], ["Ga", 0.5032, 0.0056, 0.9996], ["Ga", 0.6719, 0.3375, 0.9986], ["Ga", 0.8341, 0.667, 0.9979], ["Ga", 0.8391, 0.1738, 0.0009], ["N", 0.1712, 0.6682, 0.0135], ["N", 0.3348, 0.9998, 0.0137], ["N", 0.1691, 0.1691, 0.014], ["N", 0.336, 0.5028, 0.0142], ["N", 0.5062, 0.839, 0.0123], ["N", 0.5027, 0.3362, 0.0135], ["N", 0.67, 0.6722, 0.0124], ["N", 0.8347, 0.0021, 0.0129], ["N", 0.6697, 0.1713, 0.0135], ["N", 0.8359, 0.503, 0.0128], ["N", 0.0012, 0.8311, 0.0132], ["N", 0.0078, 0.3378, 0.0136], ["Ga", 0.1669, 0.6668, 0.0533], ["Ga", 0.333, 0.9964, 0.0543], ["Ga", 0.1647, 0.1669, 0.0548], ["Ga", 0.3315, 0.5008, 0.0547], ["Ga", 0.5018, 0.8342, 0.0527], ["Ga", 0.5025, 0.3341, 0.0553], ["Ga", 0.6705, 0.6712, 0.0536], ["Ga", 0.832, 0.9997, 0.0531], ["Ga", 0.667, 0.1669, 0.0536], ["Ga", 0.8346, 0.5011, 0.0531], ["Ga", 0.0005, 0.8321, 0.0532], ["Ga", 0.0006, 0.3344, 0.0536], ["N", 0.0, 0.5, 0.0672], ["N", 0.1667, 0.8333, 0.0672], ["N", 0.0, 0.0, 0.0672], ["N", 0.1667, 0.3333, 0.0672], ["N", 0.3333, 0.6667, 0.0672], ["N", 0.3333, 0.1667, 0.0672], ["N", 0.5, 0.5, 0.0672], ["N", 0.6667, 0.8333, 0.0672], ["N", 0.5, 0.0, 0.0672], ["N", 0.6667, 0.3333, 0.0672], ["N", 0.8333, 0.6667, 0.0672], ["N", 0.8333, 0.1667, 0.0672], ["Ga", 0.0, 0.5, 0.1078], ["Ga", 0.1667, 0.8333, 0.1078], ["Ga", 0.0, 0.0, 0.1078], ["Ga", 0.1667, 0.3333, 0.1078], ["Ga", 0.3333, 0.6667, 0.1078], ["Ga", 0.3333, 0.1667, 0.1078], ["Ga", 0.5, 0.5, 0.1078], ["Ga", 0.6667, 0.8333, 0.1078], ["Ga", 0.5, 0.0, 0.1078], ["Ga", 0.6667, 0.3333, 0.1078], ["Ga", 0.8333, 0.6667, 0.1078], ["Ga", 0.8333, 0.1667, 0.1078], ["N", 0.1667, 0.6667, 0.121], ["N", 0.3333, 1.0, 0.121], ["N", 0.1667, 0.1667, 0.121], ["N", 0.3333, 0.5, 0.121], ["N", 0.5, 0.8333, 0.121], ["N", 0.5, 0.3333, 0.121], ["N", 0.6667, 0.6667, 0.121], ["N", 0.8333, 1.0, 0.121], ["N", 0.6667, 0.1667, 0.121], ["N", 0.8333, 0.5, 0.121], ["N", 0.0, 0.8333, 0.121], ["N", 1.0, 0.3333, 0.121], ["Ga", 0.1667, 0.6667, 0.1616], ["Ga", 0.3333, 1.0, 0.1616], ["Ga", 0.1667, 0.1667, 0.1616], ["Ga", 0.3333, 0.5, 0.1616], ["Ga", 0.5, 0.8333, 0.1616], ["Ga", 0.5, 0.3333, 0.1616], ["Ga", 0.6667, 0.6667, 0.1616], ["Ga", 0.8333, 1.0, 0.1616], ["Ga", 0.6667, 0.1667, 0.1616], ["Ga", 0.8333, 0.5, 0.1616], ["Ga", 0.0, 0.8333, 0.1616], ["Ga", 1.0, 0.3333, 0.1616], ["N", 0.0, 0.5, 0.1749], ["N", 0.1667, 0.8333, 0.1749], ["N", 0.0, 0.0, 0.1749], ["N", 0.1667, 0.3333, 0.1749], ["N", 0.3333, 0.6667, 0.1749], ["N", 0.3333, 0.1667, 0.1749], ["N", 0.5, 0.5, 0.1749], ["N", 0.6667, 0.8333, 0.1749], ["N", 0.5, 0.0, 0.1749], ["N", 0.6667, 0.3333, 0.1749], ["N", 0.8333, 0.6667, 0.1749], ["N", 0.8333, 0.1667, 0.1749], ["Ga", 0.0, 0.5, 0.2155], ["Ga", 0.1667, 0.8333, 0.2155], ["Ga", 0.0, 0.0, 0.2155], ["Ga", 0.1667, 0.3333, 0.2155], ["Ga", 0.3333, 0.6667, 0.2155], ["Ga", 0.3333, 0.1667, 0.2155], ["Ga", 0.5, 0.5, 0.2155], ["Ga", 0.6667, 0.8333, 0.2155], ["Ga", 0.5, 0.0, 0.2155], ["Ga", 0.6667, 0.3333, 0.2155], ["Ga", 0.8333, 0.6667, 0.2155], ["Ga", 0.8333, 0.1667, 0.2155], ["N", 0.1667, 0.6667, 0.2288], ["N", 0.3333, 1.0, 0.2288], ["N", 0.1667, 0.1667, 0.2288], ["N", 0.3333, 0.5, 0.2288], ["N", 0.5, 0.8333, 0.2288], ["N", 0.5, 0.3333, 0.2288], ["N", 0.6667, 0.6667, 0.2288], ["N", 0.8333, 1.0, 0.2288], ["N", 0.6667, 0.1667, 0.2288], ["N", 0.8333, 0.5, 0.2288], ["N", 0.0, 0.8333, 0.2288], ["N", 1.0, 0.3333, 0.2288], ["H", 0.3333, 1.0, 0.25], ["H", 0.1667, 0.1667, 0.25], ["H", 0.3333, 0.5, 0.25], ["H", 0.5, 0.8333, 0.25], ["H", 0.6667, 0.6667, 0.25], ["H", 0.6667, 0.1667, 0.25], ["H", 0.8333, 0.5, 0.25], ["H", 0.0, 0.8333, 0.25], ["H", 1.0, 0.3333, 0.25], ["Mg", 0.9604, 0.6469, 0.7623], ["Mg", 0.8094, 0.6493, 0.6959], ["O", 0.1323, 0.1184, 0.8647], ["O", 0.241, 0.0926, 0.9191], ["Mg", 0.1565, 0.1661, 0.9442], ["O", 0.0105, 0.0048, 0.9639], ["Mg", 0.1957, 0.6677, 0.9433], ["N", 0.3987, 0.2376, 0.7273], ["N", 0.968, 0.0948, 0.8073], ["Mg", 0.7504, 0.1416, 0.6964], ["O", 0.3548, 0.6672, 0.9624], ["Mg", 0.4393, 0.6625, 0.7704], ["O", 0.7102, 0.2749, 0.713], ["O", 0.1603, 0.4681, 0.6581], ["O", 0.8033, 0.2043, 0.7708], ["N", 0.4751, 0.497, 0.6234], ["Mg", 0.3679, 0.1194, 0.7631], ["O", 0.8617, 0.7986, 0.849], ["O", 0.9297, 0.8223, 0.9104], ["Mg", 0.9166, 0.4812, 0.8419], ["O", 0.5337, 0.7275, 0.8407], ["Mg", 0.499, 0.3975, 0.7887], ["O", 0.5877, 0.2809, 0.7802], ["Sr", 0.3805, 0.5361, 0.92], ["Mg", 0.9994, 0.3359, 0.6378], ["Mg", 0.9878, 0.7889, 0.6422], ["Mg", 0.0994, 0.5327, 0.8814], ["Mg", 0.0912, 0.7619, 0.7009], ["N", 0.333, 0.1601, 0.6246], ["Mg", 0.4967, 0.8483, 0.9469], ["N", 0.6788, 0.8516, 0.955], ["O", 0.9949, 0.9722, 0.6467], ["Mg", 0.911, 0.7022, 0.8762], ["Mg", 0.8809, 0.1828, 0.8924], ["O", 0.1993, 0.9346, 0.7784], ["Mg", 0.9494, 0.002, 0.8442], ["O", 0.0078, 0.3682, 0.7155], ["Mg", 0.5012, 0.3405, 0.6386], ["O", 0.0024, 0.1578, 0.9201], ["Mg", 0.7946, 0.0344, 0.785], ["O", 0.9782, 0.4762, 0.6186], ["Mg", 0.1294, 0.3465, 0.6894], ["O", 0.6193, 0.6427, 0.8976], ["Sr", 0.8298, 0.491, 0.9312], ["O", 0.1994, 0.3382, 0.962], ["O", 0.9595, 0.855, 0.7022], ["Mg", 0.2584, 0.2898, 0.7454], ["Mg", 0.1413, 0.6331, 0.6403], ["O", 0.6599, 0.6835, 0.7093], ["O", 0.7308, 0.2121, 0.9086], ["Mg", 0.6458, 0.1416, 0.6432], ["Mg", 0.6949, 0.7987, 0.8681], ["Mg", 0.4117, 0.523, 0.8406], ["O", 0.6583, 0.3324, 0.9615], ["Mg", 0.6048, 0.3733, 0.7154], ["Mg", 0.2848, 0.8275, 0.7583], ["O", 0.1161, 0.6743, 0.7357], ["Mg", 0.8557, 0.1845, 0.8383], ["Mg", 0.4066, 0.0779, 0.7092], ["Mg", 0.0396, 0.0188, 0.8985], ["O", 0.3044, 0.2409, 0.7847], ["Mg", 0.7084, 0.6521, 0.7463], ["O", 0.8193, 0.6513, 0.6205], ["Mg", 0.1569, 0.2748, 0.7986], ["O", 0.4066, 0.7174, 0.7327], ["O", 0.4547, 0.7153, 0.6724], ["O", 0.0545, 0.1216, 0.7469], ["O", 0.7949, 0.5442, 0.7317], ["Mg", 0.3246, 0.9711, 0.9349], ["Sr", 0.5311, 0.9666, 0.8774], ["O", 0.5046, 0.2455, 0.8747], ["O", 0.7773, 0.4985, 0.8794], ["Mg", 0.1532, 0.3143, 0.859], ["Sr", 0.7172, 0.7104, 0.8088], ["O", 0.3097, 0.7104, 0.7906], ["Mg", 0.6561, 0.6667, 0.6271], ["O", 0.6119, 0.8615, 0.7821], ["O", 0.2265, 0.4317, 0.8243], ["Sr", 0.4813, 0.1824, 0.8262], ["O", 0.3307, 0.6796, 0.6202], ["O", 0.4936, 0.9989, 0.6209], ["N", 0.9419, 0.6053, 0.6737], ["Sr", 0.7251, 0.8752, 0.6793], ["Mg", 0.6388, 0.1871, 0.7505], ["Mg", 0.9764, 0.2543, 0.7491], ["Mg", 0.3626, 0.3168, 0.6934], ["O", 0.5015, 0.0196, 0.9614], ["O", 0.8797, 0.8076, 0.7645], ["Mg", 0.7849, 0.3474, 0.7942], ["O", 0.0142, 0.5, 0.9617], ["O", 0.3509, 0.4034, 0.877], ["O", 0.8267, 0.6732, 0.9598], ["N", 0.9853, 0.3462, 0.8642], ["N", 0.1513, 0.8062, 0.6228], ["O", 0.1615, 0.4061, 0.7664], ["O", 0.1786, 0.208, 0.6766], ["Mg", 0.1651, 0.1622, 0.6373], ["Mg", 0.3189, 0.2076, 0.8844], ["Mg", 0.1891, 0.5337, 0.7332], ["O", 0.7377, 0.2772, 0.834], ["O", 0.0564, 0.6605, 0.8631], ["Mg", 0.1184, 0.0104, 0.6835], ["O", 0.6688, 0.3208, 0.624], ["Mg", 0.4795, 0.8325, 0.8148], ["O", 0.0525, 0.2225, 0.6146], ["Mg", 0.8589, 0.0327, 0.948], ["Mg", 0.1445, 0.5196, 0.7977], ["N", 0.6887, 0.8634, 0.6236], ["Mg", 0.8946, 0.4567, 0.7081], ["Mg", 0.5, 0.841, 0.6381], ["O", 0.5482, 0.5701, 0.7703], ["O", 0.5522, 0.4031, 0.6775], ["N", 0.9644, 0.5434, 0.7994], ["Mg", 0.5781, 0.9092, 0.7434], ["Mg", 0.3109, 0.977, 0.64], ["Mg", 0.4621, 0.6177, 0.7063], ["N", 0.4607, 0.0013, 0.7424], ["Mg", 0.9087, 0.9429, 0.732], ["Mg", 0.3527, 0.5523, 0.6449], ["Mg", 0.7041, 0.2992, 0.8756], ["Mg", 0.8776, 0.0416, 0.6309], ["Mg", 0.5811, 0.4643, 0.8716], ["O", 0.8495, 0.1919, 0.9628], ["O", 0.5475, 0.4651, 0.8287], ["Sr", 0.1689, 0.8014, 0.8222], ["Mg", 0.6743, 0.1775, 0.9468], ["O", 0.5786, 0.0039, 0.6754], ["O", 0.3811, 0.844, 0.9158], ["O", 0.7646, 0.0025, 0.7225], ["O", 0.1544, 0.5135, 0.917], ["N", 0.1729, 0.8277, 0.9588], ["Mg", 0.8322, 0.4958, 0.6393], ["N", 0.7861, 0.0137, 0.8667], ["O", 0.4181, 0.945, 0.8343], ["O", 0.2969, 0.4375, 0.713], ["Mg", 0.7373, 0.7381, 0.9299], ["Mg", 0.0421, 0.3525, 0.9433], ["Mg", 0.0085, 0.8378, 0.9476], ["O", 0.8384, 0.1735, 0.6548], ["Mg", 0.4061, 0.8495, 0.694], ["Mg", 0.058, 0.9989, 0.7791], ["N", 0.2642, 0.9276, 0.6833]]}, "definitions": "The barrier for holes is the channel's valence edge less the insulator's, and that for electrons is the insulator's conduction edge less the channel's. By our own rule, the glass's valence edge passes over one filled level for every 20 anions, which in oxides usually puts it 0.2 to 0.7 eV under the highest, and with nitrogen can put it further. Its conduction edge passes over up to as many empty levels that are spread over fewer than ten atoms.", "run_times": ["r²SCAN and HSE06 on the channel's crystal (4 atoms): 11 s on 16 vCPUs (Intel Xeon).", "melt, quench and vibrations of the glass with PET-MAD, 6 runs (132 atoms): 2,327 to 2,638 s each on 4 vCPUs (AMD EPYC).", "r²SCAN relaxation of the glass in the DFT code, 6 runs (132 atoms): 202 to 962 s each on 16 vCPUs (AMD EPYC, Intel Xeon).", "levels of the glass in the DFT code, once with HSE06 and twice with dielectric-dependent PBE0, 6 runs (132 atoms): 312 to 598 s each on 16 vCPUs (AMD EPYC, Intel Xeon).", "melt and quench of the insulator on the channel with PET-MAD, 10 runs (310 atoms): 748 to 3,201 s each on 16 vCPUs (AMD EPYC, Intel Xeon).", "r²SCAN relaxation of the stack in the DFT code, 10 runs (400 atoms): 369 to 1,045 s each on 16 vCPUs (AMD EPYC)."]}